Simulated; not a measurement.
{"formula": "Sr2GaNbO6", "space_group": "I4/m", "property": "band gap", "method": {"name": "HSE06, without phonons or spin–orbit coupling, but for the values that name the coupling", "program": "dft", "known_error": "In our tests on 35 oxides of early transition metals to which it gave over 4 eV, HSE06's gap was always wider than the measured one, mostly an edge of absorption, by 1.0 eV on average."}, "values": {"band_gap_eV": 4.96, "gap_type": "direct", "valence_top_at": "Γ", "conduction_bottom_at": "Γ", "least_direct_gap_eV": 4.96, "band_gap_with_spin_orbit_eV": 4.92}, "measured": ["Measured: band gap 3.8 eV (powder, diffuse reflectance)."], "structure": {"cell": {"a": 5.562, "c": 7.928}, "sites": [["Sr", "4d", 0, 0.5, 0.25], ["Ga", "2a", 0, 0, 0], ["Nb", "2b", 0, 0, 0.5], ["O", "4e", 0, 0, 0.2501], ["O", "8h", 0.2219, 0.2778, 0]], "relaxed_in": "r²SCAN", "starting_structure": "a calculated one from the Materials Cloud three-dimensional crystals database, as copied in the data set Massive Atomic Diversity"}, "ground_state": {"method": "r²SCAN", "program": "dft", "energy_above_hull_meV_per_atom": 0, "band_gap_eV": 3.9, "magnetic_order": "none"}, "notes_on_the_results": {"notes": ["The gap with spin–orbit coupling is HSE06's, less the 0.04 eV that the coupling takes from the gap in r²SCAN on this structure."]}, "run_times": {"this_property": ["HSE06 single point with band energies (10 atoms, 4×4×4 k-mesh, bands at 4 k-points): 36 s on 16 vCPUs (Intel Xeon).", "r²SCAN+SOC single point with band energies (10 atoms, 4×4×4 k-mesh, with a search for the band edges): 41 s on 16 vCPUs (AMD EPYC).", "Together these used 21 vCPU-minutes.", "Of these, the runs added for a study of the band edges with spin–orbit coupling used 11 vCPU-minutes."]}}